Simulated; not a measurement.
{"formula": "BaCaCr2O8", "space_group": "P-3m1", "property": "relaxed structure and formation energy", "method": {"name": "r²SCAN", "program": "dft", "known_error": "On oxides and halides in our tests, it missed measured formation enthalpies by 0.07 eV per atom and volumes by 1% on average. Its competing phases and elements may have used any of our builds. Put on one zero, their energies agreed within 0.13 meV per atom in nine of ten, but about one magnetic run in fifty ended in another state."}, "notes": ["A learned potential took the relaxation's first steps, and DFT finished it. No distortion of lower symmetry was looked for, except any that an order of spins or orbitals brings, so the crystal may be unstable against one.", "The hull is built from a list of measured and predicted phases of these elements, in the same method. Most of those were relaxed by a learned potential and then loosely by DFT, which in a few left the potential's cell as it was.", "In our tests the cohesive energies of 22 transition metals missed by 0.4 eV per atom on average, and a compound carries its elements' errors in proportion.", "A label such as O1 counts that element's sites, in the structure's order.", "The formation energy is relative to bcc Ba, fcc Ca, antiferromagnetic bcc Cr and O₂ molecules.", "Our list of phases has no other structure of this formula, so none was compared.", "In a chromate or an alkali metal's vanadate, the gap in r²SCAN can be too wide, as four were by 15 to 23% in our tests."], "structure": {"cell": {"a": 5.599, "c": 7.658}, "sites": [["Ba", "1a", 0, 0, 0], ["Ca", "1b", 0, 0, 0.5], ["Cr", "2d", "1/3", "2/3", 0.2224], ["O", "2d", "1/3", "2/3", 0.0106], ["O", "6i", 0.1728, 0.8272, 0.291]], "relaxed_in": "r²SCAN", "before_relaxation": {"source": "a calculated one from the Alexandria database", "space_group": "P-3m1", "cell": {"a": 5.682, "c": 7.767}, "sites": [["Ba", "1a", 0, 0, 0], ["Ca", "1b", 0, 0, 0.5], ["Cr", "2d", "1/3", "2/3", 0.2248], ["O", "2d", "1/3", "2/3", 0.0127], ["O", "6i", 0.1724, 0.8276, 0.2928]]}}, "values": {"formation_energy_eV_per_atom": -2.515, "energy_above_hull_meV_per_atom": 41, "cohesive_energy_eV_per_atom": 5.33, "band_gap_eV": 3.05, "gap_is_direct": true, "least_direct_gap_eV": 3.05, "density_g_per_cm3": 3.27, "volume_Å3_per_atom": 17.32, "magnetic_order": "none", "dimensions_of_bonding": 3, "is_polar": false, "nearest_neighbours_Å": {"Cr–O": 1.62, "Ca–O": 2.32, "Ba–O": 2.79}, "neighbours": {"Ba": "12 O (6 at 2.79 and 6 at 3.23 Å)", "Ca": "6 O at 2.32 Å [CaO₆ octahedron, angles 78 to 102°]", "Cr": "4 O (1 at 1.62 and 3 at 1.64 Å) [CrO₄ tetrahedron]", "O1": "1 Cr at 1.62 Å and 3 Ba at 3.23 Å", "O2": "1 Cr at 1.64 Å, 1 Ca at 2.32 Å and 1 Ba at 2.79 Å"}, "shortest_distances_of_other_pairs_Å": {"Ba–Cr": 3.65, "Ba–Ca": 3.83, "Ca–Cr": 3.87}, "lowest_mixture_of_other_formulas": [{"formula": "BaCrO4", "space_group": "Pnma", "share_of_atoms": 0.5, "formation_energy_eV_per_atom": -2.583, "structure_is_from": "the Materials Project"}, {"formula": "CaCrO4", "space_group": "I4_1/amd", "share_of_atoms": 0.5, "formation_energy_eV_per_atom": -2.529, "structure_is_from": "the Materials Project"}], "energy_above_that_mixture_meV_per_atom": 41}, "notes_on_the_results": {"notes": ["Through its 12 O, Ba shares faces with 2 Ca, and edges with 6 Ba and 6 Cr. Through its 6 O, Ca shares faces with 2 Ba, and corners with 6 Cr. Through its 4 O, Cr shares edges with 3 Ba, and corners with 3 Ca.", "No moments survive from a start with parallel spins.", "The band gap is direct, at Γ."]}, "run_times": {"relaxation_and_ground_state": ["The learned potential PET-OMat, first guess at the structure, which DFT may not use (12 atoms): 7 s on 4 vCPUs (AMD EPYC).", "r²SCAN single point, 2 runs (12 atoms): 10 s (48 k-points, spin-polarised) and 13 s (240 k-points) on 4 vCPUs (AMD EPYC).", "r²SCAN relaxation (12 atoms, 48 k-points, 5 steps): 11 s on 4 vCPUs (AMD EPYC).", "r²SCAN single point with band energies, 2 runs (12 atoms, 48 k-points): 7 s (bands at 7 k-points) and 11 s (bands at 38 k-points) on 4 vCPUs (AMD EPYC).", "Together these used 3.9 vCPU-minutes."]}}